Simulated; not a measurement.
{"formula": "AlF3", "space_group": "Cmcm", "property": "refractive index and optical absorption", "method": {"name": "r²SCAN by independent particles, moved to HSE06's gap, without excitons, local fields, phonons or spin–orbit coupling", "program": "dft", "known_error": "In our tests on 54 crystals with direct gaps over 1.2 eV, it missed the refractive index measured below the gap by 3% on average, while Abbe numbers were about a quarter too high, and absorption near the edge was often only half the measured."}, "notes": ["The onsets rest on HSE06's gap, which is too narrow in such halides, and leave out excitons, which lower a real edge and so take back part of that error. In our tests on five, that gap lay from 1.5 eV under the measured edge of absorption to 0.3 above it.", "The remaining notes are on the crystal's structure and ground state.", "A real form can lie above another if it is made at high pressure or temperature. DFT can also misrank two forms, as r²SCAN puts rutile above anatase, and hcp Co above bcc.", "The gap of a halide in r²SCAN is typically 25 to 35% too narrow, by our tests."], "structure": {"cell": {"a": 6.927, "b": 11.936, "c": 7.083}, "sites": [["Al", "4a", 0, 0, 0], ["Al", "8d", 0.25, 0.25, 0], ["F", "4c", 0, 0.0274, 0.25], ["F", "8f", 0, 0.2861, 0.0355], ["F", "8g", 0.2223, 0.7269, 0.25], ["F", "16h", 0.1841, 0.1051, 0.5313]], "relaxed_in": "r²SCAN", "starting_structure": "a measured one from the Crystallography Open Database"}, "values": {"refractive_index_at_long_wavelengths": 1.33, "electronic_permittivity": 1.77, "refractive_index_at_589_nm": 1.33, "birefringence_at_long_wavelengths": 0.001, "birefringence_at_589_nm": 0.001, "abbe_number": 150, "onset_of_direct_absorption_at_1_per_μm_eV": 10.91, "onset_above_band_gap_eV": 0.65, "onset_of_direct_absorption_at_10_per_μm_eV": 11.28, "direct_absorption_at_589_nm_per_μm": 0, "efficiency_of_an_ideal_solar_cell_0.5_μm_thick_by_direct_absorption_percent": 0.0}, "measured": ["Measured on AlF3 (R-3c): refractive index 1.38 (average index).", "Measured on AlF3 (R-3c): refractive index 1.38 (at 589 nm).", "Measured on AlF3 (R-3c): refractive index 1.376."], "ground_state": {"method": "r²SCAN", "program": "dft", "energy_above_hull_meV_per_atom": 8, "magnetic_order": "none"}, "notes_on_the_results": {"notes": ["Every transition is moved up by 1.35 eV, which makes the least direct gap 10.26 eV, as in HSE06. That is also its band gap.", "The transition across r²SCAN's least direct gap, at Γ, is forbidden or nearly so: its Kane energy 2|p|²/m is under 0.01 eV. The first transition at that point whose mean Kane energy is 1 eV or more lies 0.65 eV higher.", "Direct absorption that is under 1 per μm, but can still matter in a thick piece, begins at the least direct gap of 10.26 eV.", "The polarisations' onsets lie close together: their spread, from where one reaches 1 per μm to where all do, is 0.05 eV.", "Up to 17 eV, the mean ε₂, smoothed, has a peak of 0.86 at 15.6 eV.", "The remaining notes are on the crystal's structure and ground state.", "The crystal lies 8 meV per atom above another structure of this formula, a measured one (COD 1000467) in space group R-3c."]}, "run_times": {"this_property": ["HSE06 single point with band energies (24 atoms, 3×3×3 k-mesh, bands at 5 k-points): 21 s on 16 vCPUs (AMD EPYC).", "r²SCAN single point with independent-particle optics, 2 runs (24 atoms, 60 k-points): 18 s (1 k-point for the optics, 58 empty bands) and 7.0 min (84 empty bands) on 4 vCPUs (AMD EPYC).", "Together these used 35 vCPU-minutes."]}}